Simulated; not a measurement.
{"formula": "Ti2MoSi2", "space_group": "P4/mbm", "property": "plasma frequency and Fermi velocity", "method": {"name": "r²SCAN", "program": "The DFT code and BoltzTraP2 26.3.1", "known_error": "In our tests on 28 metals, its plasma frequencies missed the measured ones by 13% in the median and were mostly too high, most of all in the magnets Fe and FeSn, at 1.7 and 2.6 times the measured."}, "notes": ["BoltzTraP2 interpolated the bands from 140 irreducible k-points. The sums over the Fermi surface are at 300 K, without spin–orbit coupling. The plasma frequency is Drude's, unscreened. All electrons are taken to have one mean free path λ, which isn't calculated. Correlations that make electrons heavier are left out."], "values": {"plasma_frequency_eV": 2.62, "rms_fermi_velocity_1e5_m_per_s": 3.46, "resistivity_times_mean_free_path_1e-16_ohm_m2": 26.0, "lowest_plasma_frequency_eV": 2.57, "highest_plasma_frequency_eV": 2.7, "resistivity_times_mean_free_path_along_best_axis_1e-16_ohm_m2": 23.9, "resistivity_times_mean_free_path_along_worst_axis_1e-16_ohm_m2": 27.2}, "structure": {"cell": {"a": 6.514, "c": 3.474}, "sites": [["Ti", "4g", 0.1722, 0.6722, 0], ["Mo", "2b", 0, 0, 0.5], ["Si", "4h", 0.3716, 0.8716, 0.5]], "relaxed_in": "r²SCAN", "starting_structure": "a calculated one from the Alexandria database"}, "ground_state": {"method": "r²SCAN", "program": "dft", "energy_above_hull_meV_per_atom": 0, "magnetic_order": "none"}, "notes_on_the_results": {"notes": ["The plasma frequency is 2.57 eV in the ab plane and 2.70 along c, with a root mean square of 2.62. On their own k-mesh, these sums have 0.32 states per eV and atom at the Fermi level.", "The resistivity times λ is 27.2 × 10⁻¹⁶ Ω m² in the ab plane and 23.9 along c, with a harmonic mean of 26.0."]}, "run_times": {"this_property": ["r²SCAN single point with band energies (10 atoms, 300 k-points, bands at 60 k-points): 12 s on 4 vCPUs (AMD EPYC).", "r²SCAN single point with band energies, 2 runs (10 atoms, 300 k-points): 8 s (bands at 140 k-points) and 11 s (bands at 320 k-points) on 16 vCPUs.", "BoltzTraP2, band interpolation and Boltzmann transport, 2 runs (10 atoms, 7 bands): 3 s (140 irreducible k-points) and 4 s (60 irreducible k-points) on 4 vCPUs (Intel Xeon).", "Together these used 6.3 vCPU-minutes."]}}